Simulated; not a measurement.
{"formula": "Ca3CuGa3Sn2", "space_group": "P-62m", "property": "optical response and colour of a metal", "method": {"name": "r²SCAN", "program": "dft", "known_error": "In our tests on 21 metals, its reflectance near 633 nm missed the measured one by 4 percentage points in the median, but by 19 to 28 in copper, TiN and AuAl₂, and in an earlier test by 38 in VN."}, "notes": ["The spectrum is that of independent particles, without local fields or spin–orbit coupling. The free electrons' damping isn't calculated, but taken as 0.1 eV. The transitions between bands are smeared by 0.1 eV, and their lifetimes, which would smooth peaks and dips, are left out.", "A reflectance is a flat surface's at normal incidence, and the colour is that of its mirror reflection in daylight. They and ε are means over polarisations. The film is free-standing and has that mean ε, and the sunlight is AM1.5G. The sphere is far smaller than the wavelength, and a value for a range is a mean over photon energy.", "The lowest plasmon is taken as the first energy at which ε₁ rises through zero with an ε₂ under 2, or under 5 if that zero is sharp. The strongest peak of energy loss can lie far higher. Over 8 eV ε₁ often grazes zero, so the plasmon can be many eV wide, and another zero could have counted. Its energy hasn't been tested against measurement."], "structure": {"cell": {"a": 7.276, "c": 4.44}, "sites": [["Ca", "3f", 0.4007, 0, 0], ["Cu", "1a", 0, 0, 0], ["Ga", "3g", 0.7766, 0, 0.5], ["Sn", "2d", "1/3", "2/3", 0.5]], "relaxed_in": "r²SCAN", "starting_structure": "a guess, made by putting other elements into a known structure and scaling its cell"}, "values": {"unscreened_plasma_energy_of_free_electrons_eV": 3.44, "least_unscreened_plasma_energy_over_polarisations_eV": 3.25, "polarisation_of_plasmon_and_onset": "along c", "lowest_plasmon_eV": 13.39, "interband_onset_eV": null, "reflectance_percent": {"450 nm": 58, "550 nm": 63, "633 nm": 66, "650 nm": 66}, "permittivity_at_633_nm": {"ε1": -11, "ε2": 31}, "interband_ε2": {"0.5 eV": 8.5, "0.75 eV": 27, "1 eV": 61, "1.25 eV": 40, "1.5 eV": 25, "2 eV": 29, "3 eV": 10, "5 eV": 5.1}, "plasmonic_quality_−ε1/ε2_at_633_nm": 0.34, "colour_CIELAB": {"L*": 84, "a*": 1, "b*": 5, "C*": 5}, "sunlight_absorbed_by_an_opaque_piece_percent": 39, "daylight_through_a_10_nm_film_percent": 18, "width_of_hyperbolic_range_eV": 0.01, "absorption_of_a_small_sphere_in_water_um2_per_um3": {"400 to 700 nm": 15, "700 to 1350 nm": 4.3}, "mean_interband_ε2_from_800_to_2500_nm": 36}, "ground_state": {"method": "r²SCAN", "program": "dft", "energy_above_hull_meV_per_atom": 94, "magnetic_order": "none"}, "notes_on_the_results": {"notes": ["The free electrons' plasma energy is 3.44 eV (3.3 across c and 3.8 along c). The plasmon is given for light polarised along c, where the crystal conducts best. That polarisation's ε₁ first rises through zero at 0.60 eV, but with an ε₂ of 10 that is too damped to count as a plasmon. The lowest zero that is sharp, or has little loss, is the plasmon at 13.39 eV.", "Up to 8 eV, the mean ε₂ of the transitions between bands has local peaks of 64 at 1.0 eV and 41 at 1.8 eV. For light polarised along c, the ε₂ of the transitions between bands is already over 1 at 0.3 eV, the lowest energy that is looked at, so no onset is given. A clear window, in which it stays under 1 just above the plasmon, is looked for only where the plasmon lies under 5 eV.", "At 633 nm, by axis, ε is −14 + 34i across c and −3.3 + 25i along c. Depending on the polarisation, it reflects 70% across c and 60% along c, a contrast of 10 points.", "The absorption of a small sphere of it in water has no strong, clear peak between 0.5 and 5 eV, but rises to 116 μm² per μm³ by 5 eV. The sphere's plasmon needs ε₁ near −3.5 and a small ε₂.", "From 2.81 eV to 4.43 eV, ε₁ is negative for one polarisation and positive for another, and that is the widest of several such stretches. But to count as hyperbolic it has to be larger in size than ε₂ in both, and no such range is 0.05 eV wide. Within that stretch it comes nearest at 3.04 eV, where ε is −10 + 12i across c and 3.8 + 6.8i along c."]}, "run_times": {"this_property": ["r²SCAN single point with independent-particle optics (9 atoms, 360 k-points, 132 bands, k·p interpolation between the k-points): 1.7 min on 4 vCPUs (Intel Xeon)."]}}